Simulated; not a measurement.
{"formula": "SrMoO4", "space_group": "I4_1/a", "property": "Seebeck coefficient against doping and temperature", "of": {"carriers": "electrons"}, "method": {"name": "Boltzmann equation at a constant relaxation time, on r²SCAN's bands with spin–orbit coupling", "program": "The DFT code and BoltzTraP2 26.3.1", "known_error": "In our only tests with gaps over 1 eV in r²SCAN, on three oxides and TiCoSb, whose gaps reach 2.2 eV, it fell short of all 14 measured coefficients, typically by a third."}, "notes": ["BoltzTraP2 interpolated the bands from 60 k-points that symmetry leaves distinct, and misses further points near the edges by about 2 meV.", "Each mass is that of one parabolic band with as many electrons and the same conductivity or Seebeck coefficient.", "The values without an axis are for grains of all orientations side by side.", "While one sign of carrier conducts, the coefficient depends on how the relaxation time changes with energy, and not on its length. The second set of values has scattering in proportion to the density of states, which in doped crystals missed measurements by more, nearly always falling short, and sometimes had the wrong sign.", "Doping only moves the Fermi level in the static crystal's bands, which is crude at 10²¹ per cm³. Phonon drag and polarons are left out, and whether the crystal can be so doped or so heated isn't calculated.", "The remaining notes are on the crystal's structure and ground state.", "In a wide-gap oxide of Ti, V, Nb, Ta, Mo or W, the gap in r²SCAN is typically 0 to 15% below the measured edge of absorption, by our tests."], "caution": "Some of these results are doubtful; see the notes after them.", "structure": {"origin_choice": 2, "cell": {"a": 5.411, "c": 11.987}, "sites": [["Sr", "4a", 0, 0.25, 0.125], ["Mo", "4b", 0, 0.25, 0.625], ["O", "16f", 0.138, 0.0137, 0.7065]], "relaxed_in": "r²SCAN", "starting_structure": "a measured one from the Crystallography Open Database"}, "values": {"net_doping_per_cm3": [1e+18, 1e+19, 1e+20, 1e+21], "seebeck_coefficient_microvolt_per_K": {"300 K": [-627, -430, -237, -82], "600 K": [-728, -530, -334, -156], "900 K": [-790, -592, -395, -206]}, "seebeck_coefficient_with_scattering_by_density_of_states_microvolt_per_K": {"300 K": [-570, -373, -183, -26], "600 K": [-660, -462, -265, -81], "900 K": [-719, -521, -323, -132]}, "seebeck_coefficient_by_axis_microvolt_per_K": {"a": {"300 K": [-626, -428, -235, -83], "600 K": [-729, -531, -335, -158], "900 K": [-790, -592, -395, -206]}, "c": {"300 K": [-636, -438, -245, -79], "600 K": [-724, -526, -329, -145], "900 K": [-789, -591, -394, -206]}}, "conductivity_over_relaxation_time_1e18_per_ohm_m_s": {"300 K": [0.0099, 0.099, 0.97, 7.7], "600 K": [0.007, 0.07, 0.68, 5.6], "900 K": [0.0047, 0.047, 0.47, 4.1]}, "conductivity_over_relaxation_time_by_axis_1e18_per_ohm_m_s": {"a": {"300 K": [0.013, 0.13, 1.2, 9.7], "600 K": [0.0089, 0.089, 0.87, 7.2], "900 K": [0.006, 0.06, 0.59, 5.2]}, "c": {"300 K": [0.0044, 0.044, 0.44, 3.8], "600 K": [0.0032, 0.032, 0.31, 2.5], "900 K": [0.0021, 0.021, 0.21, 1.8]}}, "fermi_level_above_the_conduction_band_bottom_eV": {"300 K": [-0.13, -0.06, 0.0, 0.1], "600 K": [-0.32, -0.2, -0.08, 0.06], "900 K": [-0.55, -0.37, -0.19, 0.0]}, "conductivity_mass_in_electron_masses": {"300 K": [2.8, 2.8, 2.9, 3.7], "600 K": [4.0, 4.0, 4.1, 5.0], "900 K": [6.0, 6.0, 6.1, 6.9]}, "seebeck_mass_in_electron_masses": {"300 K": [2.8, 2.8, 2.8, 2.9], "600 K": [3.1, 3.1, 3.1, 3.2], "900 K": [3.3, 3.3, 3.3, 3.4]}, "highest_power_factor_over_relaxation_time_1e10_W_per_m_K2_s": {"300 K": 6.5, "600 K": 14, "900 K": 17}, "doping_at_that_power_factor_per_cm3": {"300 K": 3e+20, "600 K": 9e+20, "900 K": 1e+21}, "seebeck_coefficient_at_that_power_factor_microvolt_per_K": {"300 K": -150, "600 K": -166, "900 K": -206}, "gap_of_these_bands_eV": 4.16}, "ground_state": {"method": "r²SCAN", "program": "dft", "energy_above_hull_meV_per_atom": 0, "magnetic_order": "none"}, "notes_on_the_results": {"notes": ["The bands have a gap of 4.16 eV, against a gap of 4.16 eV without spin–orbit coupling.", "Within 0.3 eV of their bottom, the conduction bands have minima at Γ (one valley) and at the zone-boundary point k = (0.5, 0.5, 0) (2 valleys, 0.26 eV higher). Here k is in the reciprocal axes of the conventional cell. Valleys with a barrier of under 15 meV between them count as one.", "The highest power factor is sought among the dopings of 10¹⁷ to 10²¹ per cm³ that give the coefficient the carriers' own sign, and leave the Fermi level within 0.5 eV of the gap. At 900 K it is still rising at one of those limits.", "The remaining notes are on the crystal's structure and ground state.", "Learned potentials relaxed some other structures of this formula and put them higher, and DFT didn't calculate them, so one may still be lower."]}, "run_times": {"this_property": ["r²SCAN+SOC single point with band energies, 2 runs (12 atoms, 75 k-points): 14 s (bands at 34 k-points) and 17 s (bands at 50 k-points) on 16 vCPUs (AMD EPYC).", "BoltzTraP2, band interpolation and Boltzmann transport (12 atoms, 13 bands, 60 irreducible k-points): 5 s on 4 vCPUs (Intel Xeon).", "BoltzTraP2, band interpolation and search for valleys (12 atoms, 13 bands, 60 irreducible k-points): 2 s on 4 vCPUs (Intel Xeon).", "Together these used 8.7 vCPU-minutes."]}}